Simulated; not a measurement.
{"formula": "NiRu2Ir3", "space_group": "C2/m", "property": "Mössbauer parameters", "of": {"nucleus": "99Ru"}, "method": {"name": "r²SCAN", "program": "dft", "known_error": "In our tests its isomer shifts missed 11 measured ones by 0.06 mm/s on average, of a range of 1.9."}, "notes": ["The parameters are for atoms at rest. Velocities are for the γ ray of 89.4 keV. The coupling is eQVzz, for the excited level's tabulated quadrupole moment Q of +231 mb (Stone, IAEA, INDC(NDS)-0833, 2021).", "The isomer shift is against Ru metal, from the density at the nucleus by a straight line that is fitted to the measured shifts of 11 sites. Four of those are complex ions, which we calculated in salts of our own choice. We haven't compared this nucleus's calculated couplings with measured ones.", "Spin–orbit coupling is left out, which can move the gradients at and beside Ir. In our tests it moved some heavy elements' by next to nothing, and Bi's in Bi₂Se₃ by over half."], "values": {"sites": {"Ru": {"isomer_shift_mm_per_s": -0.11, "quadrupole_coupling_mm_per_s": -0.23, "Vzz_1e21_V_per_m2": -2.97, "asymmetry": 0.33, "Vzz_axis": "at 90° to its shortest bond (to Ni)"}}}, "structure": {"cell": {"a": 4.631, "b": 7.994, "c": 4.625, "beta": 109.58}, "sites": [["Ni", "2a", 0, 0, 0], ["Ru", "4g", 0, 0.3308, 0], ["Ir", "2d", 0, 0.5, 0.5], ["Ir", "4h", 0, 0.1658, 0.5]], "relaxed_in": "r²SCAN", "starting_structure": "a calculated one from the Alexandria database"}, "ground_state": {"method": "r²SCAN", "program": "dft", "energy_above_hull_meV_per_atom": 52, "magnetic_order": "none"}, "notes_on_the_results": {"notes": ["By Löwdin's projections, Ru's d orbitals hold 7.22 electrons, and dxy + dx²−y² − (dxz + dyz)/2 − dz² is +0.03, with z along the axis of Vzz. These counts move charge from anions to cations, so they compare only between sites with like neighbours, and to about 0.03 electron. A positive imbalance makes Vzz more positive, but uneven p orbitals, which aren't counted, often outweigh it."]}, "run_times": {"this_property": ["r²SCAN single point with electric field gradients, 2 runs (6 atoms): 27 s (2,304 k-points) and 65 s (5,184 k-points) on 16 vCPUs (Intel Xeon).", "r²SCAN single point (6 atoms, 1,152 k-points): 1.7 min on 4 vCPUs (Intel Xeon).", "Together these used 31 vCPU-minutes."]}}